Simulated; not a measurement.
{"material": "ZrO2 with Al on 6.25% of the cation sites and compensating vacancies on 1.56% of the O sites, as a (111) film at -3% biaxial strain", "wanted": "its permittivity, stiffness and piezoelectric constants", "series": ["Fluorite oxides with 2 Al on cation sites and 1 anion vacancy, in a cell of 32 formula units, as a (111) film at -3% strain: the host changes", "ZrO2 with 2 Al on cation sites and 1 anion vacancy, in a cell of 32 formula units, as a (111) film: the strain changes", "ZrO2 with 2 X on cation sites and 1 anion vacancy, in a cell of 32 formula units, as a (111) film at -3% strain: the element X changes"], "method": "Plane-wave PAW DFT in our DFT code, at 0 K, in a neutral periodic cell of 32 formula units, Zr30Al2O63, with a smooth cutoff centred at 570 eV (510 in HSE06). Structures were searched with the learned potential PET-MAD, and relaxed on the forces of r²SCAN+rVV10. The cations are in one fixed quasi-random arrangement. Vacancies and guest anions are on the lowest sites that a search of each stress-free phase found. The search for the tetragonal phase leans against forms in which Hf and Zr lose their eighth bond, so such a form can lie lower. The film is a bulk cell with no surfaces, whose plane is held at this strain from the same composition's stress-free polar phase (positive is tensile). It can stretch and shear out of that plane. The other phases are clamped to that plane, each in the lowest of the orientations that fit it best. One that wasn't found may last in an orientation that fits less well. Values in r²SCAN, PBEsol and LDA are each relaxed again in that functional, on its own lattice. Gaps are between the last filled and the first empty level on four k-points that include Γ, after a search for lower electronic states, and HSE06's are on the r²SCAN+rVV10 structures. Optical permittivities and Born charges are by perturbation theory, on k-points that our DFT code refines. The ions' harmonic response, the stiffness and the Berry phases are by finite differences on the k-point (¼, ¼, ¼).", "definitions": "Permittivities are relative and at fixed strain, stiffnesses are at fixed field, and piezoelectric constants are the proper ones. All are those of one domain, with no part from moving walls, hopping defects or a change of phase. Axes 1, 2 and 3 are x, y and z, which lie along or near each cell's a, b and c. In the polar phase a is the long axis, and c points along the polarisation as counted from the fluorite structure. The tetragonal phase has a cell like the fluorite's, and its fourfold axis is that of its largest shift, which is usually a. d33f is along the normal of the film, with the plane across it clamped. A mean is a third of the trace. Stiffnesses are the slopes of the stress in the strained state, and C13 is that of σ3. The effective polar frequency is that at which one vibration with all the Born charges' strength would give the ions' part of the permittivity. The shifts are means along axis 3, for a field or a strain along it, and linearity is tested only there. Coordinations are Hoppe's effective ones.", "known_errors": ["Mean errors of r²SCAN+rVV10 against measurements at room temperature, with marks that were set beforehand: monoclinic and polar fluorites' static permittivity, 17% on 4 values (mark 25%); bulk yttria-stabilised zirconia's static permittivity, 21% on 4 values (mark 20%) and 44% on 1 change with doping, which misses; doped tetragonal and cubic films' static permittivity, 41% on 6 values (mark 25%), which misses; yttria-stabilised zirconia's optical permittivity, 9% on 1 value (mark 10%).", "For HfO2 and its alloys alone, the sizes were off by these amounts: static permittivity −31 to +145% (8 values).", "For ZrO2 and its alloys alone, the sizes were off by these amounts: static permittivity −11 to +27% (6 values); optical permittivity +9% (1 value).", "Laboratories differ by up to about half on these permittivities. Stiffnesses, piezoelectric constants, strained films and uncompensated vacancies weren't checked against measurements.", "Against denser k-meshes, in one or two doped cells, the semilocal permittivities, stiffnesses and e33 moved by 0.2% at most, and the shears' e by under 2%, but the one k-point splits tetragonal HfO2's two equal principal values by up to 6%.", "In 16 polar cells VASP, along our DFT code's patterns of shifts, differed on average by 2.9% in the ions' part of ε33, 3.7% in e33 and 0.6% in C33.", "In 3 doped hafnias, the standard deviation between two or three quasi-random arrangements was 0 to 2% in the monoclinic phase's mean static permittivity, 1 to 5% in the polar one's, 18 to 39% in the tetragonal one's and 7 to 43% in e33.", "In 5 doped zirconias, the standard deviation between two or three quasi-random arrangements was 0 to 1% in the monoclinic phase's mean static permittivity, 1 to 10% in the polar one's, 2 to 7% in the tetragonal one's and 3 to 32% in e33."], "doubts": ["Some of these results are doubtful; see the notes after them."], "phases": {"polar orthorhombic (Pca2₁)": {"not_found": "It relaxed to a structure nearer to the tetragonal phase. It ended 0.30 Å rms from the pure tetragonal phase, with 0 atoms over 0.7 Å from its sites, and 18% of the way to the polar phase."}, "tetragonal (P4₂/nmc)": {"orientation": "It has its fourfold axis at about 55° to the film's normal.", "mean_static_permittivity": {"r²SCAN+rVV10": 36.0, "r²SCAN": 34.7, "PBEsol": 39.3, "LDA": 37.9}, "static_permittivity_normal_to_the_film": {"r²SCAN+rVV10": 42.8, "r²SCAN": 39.3, "PBEsol": 47.7, "LDA": 50.5}, "static_permittivity's_principal_values": {"r²SCAN+rVV10": [18.9, 36.3, 52.7], "r²SCAN": [18.5, 36.3, 49.3], "PBEsol": [20.1, 38.9, 59.0], "LDA": [20.5, 33.8, 59.3]}, "mean_optical_permittivity": {"r²SCAN+rVV10": 4.92, "r²SCAN": 4.87, "PBEsol": 5.35, "LDA": 5.39}, "gap_eV": {"r²SCAN+rVV10": 4.27, "r²SCAN": 4.23, "PBEsol": 3.83, "LDA": 3.88, "HSE06": 5.4}, "lattice_constants_A": {"r²SCAN+rVV10": [5.225, 5.052, 5.061], "r²SCAN": [5.272, 5.068, 5.078], "PBEsol": [5.215, 5.045, 5.054], "LDA": [5.127, 5.0, 5.009]}, "share_of_Hf_and_Zr_with_eight_bonds_of_those_that_vacancies_allow": {"r²SCAN+rVV10": 0.76, "r²SCAN": 0.65, "PBEsol": 0.76, "LDA": 0.8}, "what_explains_them_in_r²SCAN+rVV10": {"angles_deg": [86.6, 87.0, 86.9], "volume_per_cation_site_A3": 33.25, "density_g_per_cm3": 5.929, "by_element": {"Al": {"coordination": 4.1, "bond_A": 1.826, "bader_charge_e": 2.59, "mean_born_charge_e": 3.32, "shift_against_O_pm_per_MV_per_cm": 4.96}, "Zr": {"coordination": 6.5, "bond_A": 2.137, "bader_charge_e": 2.69, "mean_born_charge_e": 5.31, "shift_against_O_pm_per_MV_per_cm": 4.13}, "O": {"coordination": 3.2, "bond_A": 2.113, "bader_charge_e": -1.36, "mean_born_charge_e": -2.63}}, "mean_stress_in_the_plane_GPa": -2.7, "anions'_mean_tetragonal_shift_along_a_b_c_A": [0.29, 0.01, 0.05], "vacancies'_and_guest_anions'_sites": [{"what": "anion vacancy", "bonded_sites": ["Al", "Zr", "Zr", "Zr"], "nearest_dopant_A": 2.3}], "effective_polar_frequency_per_cm": 242, "ions'_part_of_the_permittivity_33": {"linear": 37.4, "between fields of ±1 MV/cm": 95.2}}}, "monoclinic (P2₁/c)": {"not_found": "It relaxed to a structure nearer to the tetragonal phase. It ended 0.35 Å rms from the pure tetragonal phase, with 2 atoms over 0.7 Å from its sites, and 41% of the way to the monoclinic phase."}}, "changes": {"from": "ZrO2 with Al on 6.25% of the cation sites and compensating vacancies on 1.56% of the O sites, as a (111) film at 0% biaxial strain", "the tetragonal phase's static permittivity normal to the film, with its fourfold axis at about 55° to the film's normal": {"r²SCAN+rVV10": 6.4, "r²SCAN": 5.2, "PBEsol": 9.7, "LDA": 13.9, "methods_agree_on_the_sign": "yes"}}, "r²SCAN+rVV10_structure_of_the_tetragonal_phase": {"cell_A": [[10.441, 0.312, 0.281], [0.243, 10.097, 0.281], [0.243, 0.312, 10.115]], "fractional_positions": {"Al": "0.9789 0.9927 0.9864; 0.2629 0.5141 0.2623", "Zr": "0.9966 0.9983 0.4913; 0.9886 0.2297 0.2285; 0.9998 0.2260 0.7516; 0.9880 0.4797 0.9888; 0.9923 0.4854 0.5049; 0.9983 0.7605 0.2290; 0.0068 0.7525 0.7527; 0.2568 0.0132 0.2634; 0.2538 0.0074 0.7663; 0.2556 0.2683 0.0249; 0.2506 0.2683 0.5072; 0.2460 0.5031 0.7605; 0.2502 0.7570 0.0100; 0.2608 0.7606 0.5077; 0.4931 0.9986 0.0015; 0.4996 0.9981 0.5032; 0.4999 0.2515 0.2524; 0.4940 0.2507 0.7481; 0.4958 0.5017 0.9942; 0.5002 0.4986 0.4914; 0.4954 0.7415 0.2460; 0.4926 0.7449 0.7448; 0.7482 0.0004 0.2551; 0.7480 0.0028 0.7555; 0.7404 0.2504 0.9964; 0.7502 0.2545 0.4996; 0.7699 0.5098 0.2589; 0.7548 0.5100 0.7543; 0.7506 0.7504 0.0059; 0.7609 0.7567 0.5107", "O": "0.1525 0.1284 0.1332; 0.1005 0.1337 0.3781; 0.1537 0.1239 0.6303; 0.0845 0.0866 0.8763; 0.0919 0.3717 0.1235; 0.1617 0.4299 0.3870; 0.0949 0.3637 0.6273; 0.1456 0.3571 0.8739; 0.1621 0.6385 0.1745; 0.1514 0.6174 0.6112; 0.0985 0.6098 0.8807; 0.0815 0.8742 0.0808; 0.1498 0.8582 0.3532; 0.1007 0.8673 0.6036; 0.1682 0.8387 0.8385; 0.3999 0.1356 0.1341; 0.3488 0.1254 0.3876; 0.4018 0.1265 0.6349; 0.3406 0.1269 0.8897; 0.3392 0.3986 0.1464; 0.4073 0.3664 0.3914; 0.3453 0.3774 0.6350; 0.3947 0.3751 0.8864; 0.4082 0.6440 0.1091; 0.3471 0.6212 0.3666; 0.4010 0.6296 0.6187; 0.3476 0.6239 0.8716; 0.3392 0.8873 0.1259; 0.4034 0.8744 0.3790; 0.3527 0.8798 0.6263; 0.4032 0.8749 0.8805; 0.6485 0.1209 0.1268; 0.6013 0.1270 0.3789; 0.6496 0.1256 0.6262; 0.5938 0.1313 0.8802; 0.5892 0.3639 0.1095; 0.6545 0.3766 0.3620; 0.5963 0.3702 0.6145; 0.6442 0.3794 0.8641; 0.6544 0.6153 0.1257; 0.6110 0.6266 0.3734; 0.6500 0.6257 0.6226; 0.6028 0.6317 0.8746; 0.5940 0.8747 0.1341; 0.6524 0.8786 0.3890; 0.6042 0.8766 0.6369; 0.6512 0.8844 0.8889; 0.9028 0.1037 0.1077; 0.8478 0.1269 0.3636; 0.9006 0.1277 0.6150; 0.8407 0.1280 0.8642; 0.8406 0.3644 0.1230; 0.9089 0.3710 0.3692; 0.8440 0.3822 0.6149; 0.8941 0.3694 0.8673; 0.9098 0.6155 0.1231; 0.8756 0.6284 0.3765; 0.9042 0.6257 0.6294; 0.8499 0.6257 0.8756; 0.8379 0.8567 0.1395; 0.9029 0.8779 0.3754; 0.8533 0.8755 0.6311; 0.9056 0.8775 0.8835"}}, "notes_on_the_results": {"doubts": ["In r²SCAN+rVV10, r²SCAN and PBEsol the tetragonal cell has distorted with the cell's own period, and only 65 to 76% of the Hf and Zr that could have eight bonds keep them. That can halve its permittivity.", "The tetragonal phase's ions don't respond linearly to fields of ±1 MV/cm in r²SCAN+rVV10, so its linear values may hold only for much smaller ones."]}, "run_times": ["one phase's search with PET-MAD, and its r²SCAN+rVV10 relaxations in our DFT code, 6 runs (95 atoms): 612 to 2,609 s each on 4 vCPUs (AMD EPYC).", "one phase's r²SCAN+rVV10 relaxations in our DFT code as a clamped film, with starts and steps from PET-MAD, 3 runs (95 atoms): 206 to 2,982 s each on 8 vCPUs (Intel Xeon).", "r²SCAN+rVV10 relaxations and responses to fields and strains, for 1 phase, in our DFT code (95 atoms): 1,140 s on 16 vCPUs (Intel Xeon 6975P-C).", "the phases relaxed again in r²SCAN, in our DFT code, with steps from PET-MAD (95 atoms): 152 s on 8 vCPUs (AMD EPYC).", "r²SCAN relaxations and responses to fields and strains, for 1 phase, in our DFT code (95 atoms): 669 s on 16 vCPUs (Intel Xeon).", "the phases relaxed again in PBEsol, in our DFT code, with steps from PET-MAD (95 atoms): 135 s on 8 vCPUs (Intel Xeon).", "PBEsol relaxations and responses to fields and strains, for 1 phase, in our DFT code (95 atoms): 585 s on 16 vCPUs (Intel Xeon).", "the phases relaxed again in LDA, in our DFT code, with steps from PET-MAD (95 atoms): 93 s on 8 vCPUs (AMD EPYC).", "LDA relaxations and responses to fields and strains, for 1 phase, in our DFT code (95 atoms): 239 s on 16 vCPUs (Intel Xeon).", "HSE06 single points in our DFT code, with a search for lower electronic states (95 atoms): 212 s on 16 vCPUs (Intel Xeon)."]}